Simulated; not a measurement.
{"formula": "VCrMnGe", "space_group": "F-43m", "property": "magnetic ground state among collinear orders", "method": {"name": "r²SCAN", "program": "dft", "known_error": "On metals of V to Ni other than oxides and halides in our tests, it told rightly whether a magnet has a net moment or is an antiferromagnet in 82 of 96, made strong magnets' net moments 14% too large on average, and gave moments to 13 of 22 that have no magnetic order. Its competing phases and elements may have used any of our builds. Put on one zero, their energies agreed within 0.13 meV per atom in nine of ten, but about one magnetic run in fifty ended in another state."}, "notes": ["The moments are spins alone, and a site's is that within a sphere whose radius is about 0.4 of its atom's shortest bond.", "r²SCAN puts the magnetic metals Cr, Fe and Co too low in energy beside many of their compounds, so one that has been made can seem unstable, most of all where that element is among its competing phases.", "r²SCAN can give a metal moments that are too large, or that the real one lacks, and can choose the wrong order."], "caution": "Some of these results are doubtful; see the notes after them.", "values": {"magnetic_order": "ferrimagnetic", "kind_of_order_is_decided_in_this_method": true, "net_moment_μB_per_formula_unit": 2.0, "magnetisation_T": 0.47, "site_moments_μB": {"V": -1.23, "Cr": 1.73, "Mn": 1.59, "Ge": -0.04}, "spin_polarisation_at_fermi_level_percent": -100, "whole_band_gap_of_the_insulating_spin_eV": 0.7, "list_of_orders": [{"order": "the ground state's order (spins opposed in all of the Cr–V pairs at 2.52 Å and none of the Cr–Mn pairs at 2.91 Å)", "energy_meV_per_magnetic_atom": 0}, {"order": "spins opposed in 3/4 of the Cr–V pairs at 2.52 Å and half of the Cr–Mn pairs at 2.91 Å (0.6 μB on V, 1.3 μB on Cr and 2.1 μB on Mn)", "energy_meV_per_magnetic_atom": 106}, {"order": "spins opposed in 2/3 of the Cr–Mn pairs at 2.91 Å (no moment on V, 1.2 μB on Cr and 2.3 μB on Mn)", "energy_meV_per_magnetic_atom": 108}]}, "structure": {"cell": {"a": 5.827}, "sites": [["V", "4a", 0, 0, 0], ["Cr", "4c", 0.25, 0.25, 0.25], ["Mn", "4d", 0.75, 0.75, 0.75], ["Ge", "4b", 0.5, 0.5, 0.5]], "relaxed_in": "r²SCAN", "starting_structure": "a calculated one from the Open Quantum Materials Database"}, "ground_state": {"method": "r²SCAN", "program": "dft", "energy_above_hull_meV_per_atom": 77}, "notes_on_the_results": {"notes": ["By their coarse meshes of k-points, the list's energies can be several meV off.", "The polarisation is averaged over about 0.1 eV, and is negative since it favours the minority spin.", "Spins are opposed in all of the Cr–V pairs at 2.52 Å and in all of the Mn–V pairs at 2.52 Å.", "This is the lowest state found from 15 collinear starts. The list's distances and energies, per V or Cr or Mn atom, are from rougher runs with fewer k-points, on the structure relaxed from parallel spins. Some spins of a parallel start turned over by themselves, so there is no relaxed parallel state to compare with. The list leaves out the state without moments, which lies at +212.", "It is a half-metal, with its gap in the majority spin."]}}